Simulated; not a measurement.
{"formula": "Co2FeGa", "space_group": "P4/mmm", "property": "magnetic moments under pressure", "method": {"name": "r²SCAN, from cells of slightly less and more volume with the shape and atoms relaxed, at 0 K", "program": "dft", "known_error": "In our tests of r²SCAN on three strongly magnetic metals, the net moment's fall with pressure was within 12% of the measured one in two of them, but three times too small in YFe₂, and in 29 crystals whose d ln m/d ln V was 1 or more, another meta-GGA found no magnetic order in half, and typically differed by a factor of two in the rest."}, "notes": ["The remaining notes are on the crystal's structure and ground state.", "r²SCAN puts the magnetic metals Cr, Fe and Co too low in energy beside many of their compounds, so one that has been made can seem unstable, most of all where that element is among its competing phases.", "r²SCAN can give a metal moments that are too large, or that the real one lacks, and can choose the wrong order."], "values": {"log_moment_slope_with_log_volume": 0.54, "hydrostatic_bulk_modulus_GPa": 184}, "structure": {"cell": {"a": 2.889, "c": 5.583}, "sites": [["Co", "2g", 0, 0, 0.2432], ["Fe", "1c", 0.5, 0.5, 0], ["Ga", "1d", 0.5, 0.5, 0.5]], "relaxed_in": "r²SCAN", "starting_structure": "a calculated one from the Open Quantum Materials Database"}, "ground_state": {"method": "r²SCAN", "program": "dft", "energy_above_hull_meV_per_atom": 43, "magnetic_order": "antiferromagnetic"}, "notes_on_the_results": {"notes": ["With 2% less and more volume (steps of 0.02 in ln V), and the shape and atoms relaxed, in the same magnetic order, the pressure changes by +3.86 and −3.52 GPa, which is a bulk modulus of 184 GPa. Each 1% of volume changes a by 0.33% and c by 0.34%.", "The integral of the spin density's size, which is 1.65 μB per atom, changes by −1.08% when squeezed and by +1.07% when stretched, so d ln m/d ln V is 0.54.", "The remaining notes are on the crystal's structure and ground state.", "The crystal lies 43 meV per atom above another structure of this formula, a measured one (COD 1524168) in space group Fm-3m."]}, "run_times": {"this_property": ["r²SCAN relaxation in a fixed cell, 5 runs (8 atoms, 864 k-points, spin-polarised): from 9 s (1 step) to 14 s (3 steps) on 16 vCPUs (AMD EPYC), summing to 57 s."]}}